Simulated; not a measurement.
{"formula": "Co3F8·2H2O", "space_group": "P-1", "property": "a calculation that gave no result", "of": {"calculation": "magnetocrystalline anisotropy", "settings": {"functional": "r2SCAN", "self-consistent": false}}, "method": {"name": "magnetocrystalline anisotropy, for the crystal as relaxed in r²SCAN+U (U = 2.3 eV on Co)", "program": "dft"}, "notes": ["The remaining notes are on the crystal's structure and ground state.", "In our tests on five chlorides and bromides, the gap in r²SCAN with a U was up to 1.5 eV too narrow. We have tested no fluoride, whose gap may be several eV too narrow.", "r²SCAN+U can choose the wrong magnetic order, or give one to a crystal that really has none.", "With a U, an order of the d orbitals can distort a crystal far more than it really does."], "caution": "The crystal's structure or ground state is in some doubt; see the notes after the results.", "structure": {"cell": {"a": 5.195, "b": 5.307, "c": 7.228, "alpha": 70.51, "beta": 71, "gamma": 89.66}, "sites": [["Co", "1a", 0, 0, 0], ["Co", "1e", 0.5, 0.5, 0], ["Co", "1f", 0.5, 0, 0.5], ["O", "2i", 0.2583, 0.7563, 0.4453], ["H", "2i", 0.108, 0.8194, 0.3948], ["H", "2i", 0.3275, 0.6168, 0.3896], ["F", "2i", 0.1533, 0.0775, 0.701], ["F", "2i", 0.1699, 0.674, 0.0558], ["F", "2i", 0.3054, 0.1955, 0.9912], ["F", "2i", 0.4212, 0.3394, 0.2862]], "relaxed_in": "r²SCAN+U (U = 2.3 eV on Co)", "starting_structure": "a calculated one from the Open Quantum Materials Database"}, "ground_state": {"method": "r²SCAN+U", "program": "dft", "energy_above_hull_meV_per_atom": 26, "magnetic_order": "ferrimagnetic", "kind_of_order_is_decided_in_this_method": false}, "notes_on_the_results": {"notes": ["The anisotropy is not settled, since the spins' response to spin–orbit coupling comes out unstable. An unstable response may be the method's fault, or the calculated collinear order may be no minimum.", "The remaining notes are on the crystal's structure and ground state.", "The crystal's relaxation began in space group C2/m with 17 atoms in the primitive cell, and didn't keep that symmetry.", "The magnetic order is undecided, since the lowest states are too close to rank with confidence."]}, "run_times": {"this_calculation": ["r²SCAN single point with force-theorem magnetic anisotropy, stopped by an error, 3 runs (17 atoms, 84 k-points, spin-polarised): 69 s to 2.4 min each on 16 vCPUs (Intel Xeon), summing to 5.5 min."]}}